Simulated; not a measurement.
{"formula": "Mg8Au2Ge", "space_group": "Immm", "property": "plasma frequency and Fermi velocity", "method": {"name": "r²SCAN", "program": "The DFT code and BoltzTraP2 26.3.1", "known_error": "In our tests on 28 metals, its plasma frequencies missed the measured ones by 13% in the median and were mostly too high, most of all in the magnets Fe and FeSn, at 1.7 and 2.6 times the measured."}, "notes": ["BoltzTraP2 interpolated the bands from 8410 irreducible k-points. The sums over the Fermi surface are at 300 K, without spin–orbit coupling. The plasma frequency is Drude's, unscreened. All electrons are taken to have one mean free path λ, which isn't calculated. Correlations that make electrons heavier are left out."], "structure": {"cell": {"a": 4.631, "b": 6.646, "c": 13.918}, "sites": [["Mg", "4g", 0, 0.2821, 0], ["Mg", "4i", 0, 0, 0.1705], ["Mg", "8l", 0, 0.2323, 0.3441], ["Au", "4j", 0.5, 0, 0.3213], ["Ge", "2b", 0, 0.5, 0.5]], "relaxed_in": "r²SCAN", "starting_structure": "a calculated one from the Alexandria database"}, "values": {"plasma_frequency_eV": 4.78, "rms_fermi_velocity_1e5_m_per_s": 7.68, "resistivity_times_mean_free_path_1e-16_ohm_m2": 18.0, "lowest_plasma_frequency_eV": 4.42, "highest_plasma_frequency_eV": 5.3, "resistivity_times_mean_free_path_along_best_axis_1e-16_ohm_m2": 15.0, "resistivity_times_mean_free_path_along_worst_axis_1e-16_ohm_m2": 21.1}, "ground_state": {"method": "r²SCAN", "program": "dft", "energy_above_hull_meV_per_atom": 83, "magnetic_order": "none"}, "notes_on_the_results": {"notes": ["The plasma frequency is 5.30 eV along a, 4.56 along b and 4.42 along c, with a root mean square of 4.78. On their own k-mesh, these sums have 0.29 states per eV and atom at the Fermi level.", "The resistivity times λ is 15.0 × 10⁻¹⁶ Ω m² along a, 18.9 along b and 21.1 along c, with a harmonic mean of 18.0."]}, "run_times": {"this_property": ["r²SCAN single point with band energies, 16 runs (11 atoms, 192 k-points): from 8 s (bands at 159 k-points) to 55 s (bands at 1,682 k-points) on 16 vCPUs (AMD EPYC), summing to 6.4 min.", "BoltzTraP2, band interpolation and Boltzmann transport, 5 runs (11 atoms, 5 bands): from 7 s (66 irreducible k-points) to 49 s (2,800 irreducible k-points) on 4 vCPUs (AMD EPYC), summing to 83 s.", "BoltzTraP2, band interpolation and Boltzmann transport (11 atoms, 5 bands, 8,410 irreducible k-points): 3.7 min on 32 vCPUs (AMD EPYC).", "Together these used 3.8 vCPU-hours."]}}